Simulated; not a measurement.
{"material": "amorphous SiO₂/largely crystalline HfO₂ with an oxide layer of 75% Ta and 25% Ca", "family": "dipole layers between amorphous silica and largely crystalline hafnia", "design": {"dopant": "Ca", "codopant": "Ta", "share": 75}, "added_cations_1e14_per_cm2": {"Ca": 1.81, "Ta": 5.44}, "method": "Learned potentials made this structure. NEP89 quenched the two films, and PET-MAD relaxed them, and then, with every mass set to 25 u, melted the middle of the stack at 5000 K, held it at 3200 K for 4.5 ps, cooled it to 1400 K in 9 ps and then to 100 K, and relaxed it. r²SCAN at 500 eV (PAW, Γ point, dipole correction) then relaxed it for up to 12 steps, towards 0.12 eV/Å. Atoms tagged 0 stayed where the potentials put them, and those tagged 2 moved as one body. The undoped stacks' and crystalline oxides' values were calculated beforehand in the DFT code, with the same PAW files. A threshold shift is the vacuum step of a blank, which is the same stack with a layer of HfO₂, less this stack's.", "check_against_measurements": "This method missed its check: for six elements, differences between mean shifts were 0.32 V off, where 0.25 was allowed and predicting no change gives 0.44. That supports a large change's direction, and not its size. The other quantities are unchecked. No measured shift was compared for Ca.", "limits": "There is no silicon channel, gate metal or fixed charge, and the layer was put at the interface by hand. The potentials have no explicit long-range electrostatics. PET-MAD's energies favour large dipoles more than r²SCAN's do, so it probably exaggerates differences between layers. The slab's free faces can set its gap. The melt's height is fixed by an assumed volume for each oxide, which the added thickness mostly repeats.", "note": "This is one small glass. Its step scatters from glass to glass by 0.6 to 1.2 V, depending on the layer, so only the mean of many is a prediction. A state's shares are as the DFT code divides it among the atoms, and another division would give other shares.", "zero_of_the_shifts": "The blank only adds HfO₂ to HfO₂, which should shift nothing, yet its vacuum step lies 0.26 ± 0.05 V from that of the stack with no layer, for an unknown cause. So the zero of these shifts is unsure by about that much, and those from the blank were mostly more negative than the measured ones.", "threshold_shift_of_all_cells_V": {"mean": -0.268, "standard_error": 0.07, "cells": 128, "mean_from_the_stack_with_no_layer": -0.003}, "r2SCAN": {"vacuum_step_hafnia_less_silica_eV": -1.944, "slab_gap_eV": 2.927, "highest_filled_state_shares": {"Si": 0.03, "O": 0.95, "Hf": 0.0, "Ta": 0.0, "Ca": 0.02}, "lowest_empty_state_shares": {"Si": 0.0, "O": 0.35, "Hf": 0.22, "Ta": 0.42, "Ca": 0.0}, "threshold_shift_V": 0.526, "largest_force_left_eV_per_angstrom": 0.17, "dopants": {"Ca": {"effective_coordination_number": 3.54, "oxygen_bond_angstrom": 2.281, "share_of_its_oxygens_on_Si": 0.75, "share_of_its_oxygens_on_Hf": 0.12}, "Ta": {"effective_coordination_number": 5.22, "oxygen_bond_angstrom": 1.947, "share_of_its_oxygens_on_Si": 0.25, "share_of_its_oxygens_on_Hf": 0.64}}, "Si_O_Si_bridges": 41, "oxygens_on_one_Si": 14, "O_O_bonds": 0}, "structure_from_the_learned_potentials": {"cell_angstrom": [10.5, 10.5, 30.0], "elements": "Si O O Si Si Si Si O O Si Si O Si O O O O O O Si O O Si O O O O Si O Si O Si O O O O O O Si O O O Si O Si O Si Si O Si O Si Si O O Si O O O O O O O Si O Si O O O O O O O O O Hf Hf Hf O O O Hf O Hf O Hf O Hf Hf Hf O O O Hf O O Hf Hf O O Hf Hf O O O Hf O O Hf O O Hf O O O O O Hf Hf O O Hf O O Hf O O Hf Hf O O O O O O O O O O O Hf O O O O O O O O Ta Ta O Ta Ta Ca O O Ca O O Ta O O Ta O O O O O", "tags": "0001100000110101011101100110010111110111010011111000110111100100101010101212122222122221221121121121212111221112112121221122122221112112112111221111111111111111111111111", "positions_angstrom": [[0.76, 0.581, 6.18], [4.452, 4.374, 8.346], [8.65, 3.185, 7.069], [7.188, 8.517, 15.782], [8.082, 7.103, 11.017], [4.683, 7.5, 6.879], [5.706, 1.906, 6.272], [0.191, 9.733, 6.886], [2.17, 0.05, 5.527], [8.631, 1.666, 6.48], [4.636, 9.333, 11.164], [5.58, 9.139, 12.44], [9.533, 9.768, 8.029], [0.457, 4.963, 13.11], [4.379, 6.017, 6.266], [8.189, 4.06, 13.462], [1.183, 1.844, 7.105], [1.415, 1.18, 10.956], [7.293, 6.939, 9.608], [4.002, 3.91, 12.345], [5.341, 3.475, 6.007], [5.343, 10.036, 9.844], [7.132, 9.254, 12.902], [3.704, 10.429, 7.782], [3.813, 7.754, 8.235], [6.165, 9.736, 15.914], [9.726, 7.051, 10.83], [9.352, 4.511, 7.672], [2.787, 3.875, 6.369], [6.855, 4.971, 13.175], [4.206, 8.718, 5.889], [1.742, 5.96, 13.254], [10.259, 10.007, 9.442], [5.583, 4.035, 12.679], [6.871, 2.164, 15.526], [0.793, 1.129, 16.997], [7.197, 1.58, 5.729], [3.987, 7.903, 10.763], [3.217, 4.402, 9.38], [7.436, 8.314, 14.2], [8.646, 0.603, 7.722], [3.374, 2.377, 12.419], [1.56, 3.396, 7.316], [2.054, 3.38, 8.861], [2.995, 7.414, 9.561], [0.844, 6.628, 17.52], [0.575, 7.92, 11.045], [3.005, 1.286, 11.24], [1.548, 8.132, 9.763], [7.62, 7.162, 8.028], [9.89, 1.242, 5.486], [4.726, 0.668, 8.812], [5.355, 2.322, 16.131], [6.344, 5.695, 14.488], [8.622, 8.436, 8.025], [0.002, 0.302, 10.84], [3.424, 10.285, 11.753], [3.856, 1.567, 9.881], [3.436, 8.916, 15.929], [9.582, 4.357, 9.269], [0.354, 4.46, 7.037], [0.33, 9.4, 11.773], [4.675, 0.869, 5.552], [4.265, 4.461, 6.721], [9.342, 1.272, 11.199], [3.661, 10.243, 6.157], [2.57, 5.871, 9.511], [8.454, 5.859, 7.444], [7.442, 5.956, 11.978], [5.608, 1.663, 7.889], [3.896, 4.173, 10.781], [6.298, 7.531, 7.141], [9.351, 6.732, 18.976], [6.52, 1.496, 24.511], [10.115, 8.278, 20.874], [5.082, 1.495, 22.986], [7.789, 2.276, 17.605], [10.337, 4.99, 22.981], [6.194, 10.244, 22.699], [8.965, 4.989, 24.45], [3.668, 6.75, 22.506], [10.332, 1.494, 22.983], [0.198, 4.556, 20.792], [5.079, 8.496, 22.991], [3.666, 10.248, 22.503], [7.667, 10.243, 24.083], [8.926, 3.235, 22.498], [4.217, 6.859, 19.8], [7.67, 6.743, 24.084], [7.67, 3.24, 24.081], [5.619, 9.222, 18.282], [2.97, 7.749, 18.324], [3.708, 8.5, 24.463], [2.123, 3.975, 20.493], [7.657, 8.953, 20.644], [8.92, 6.745, 22.499], [6.156, 10.054, 19.937], [9.327, 10.16, 20.237], [1.268, 8.495, 24.511], [4.971, 1.002, 20.756], [2.417, 6.745, 24.088], [9.054, 3.318, 20.432], [6.203, 3.243, 22.69], [1.026, 8.854, 16.112], [4.306, 1.104, 15.911], [6.235, 4.646, 19.444], [0.953, 3.242, 22.69], [6.526, 4.991, 24.511], [5.422, 5.45, 16.263], [8.564, 0.634, 16.639], [6.406, 6.717, 19.689], [2.419, 3.242, 24.085], [6.721, 7.16, 16.575], [2.268, 6.068, 20.142], [0.946, 6.744, 22.697], [4.807, 8.638, 20.782], [0.944, 10.246, 22.697], [8.205, 6.996, 20.569], [2.415, 10.246, 24.087], [8.96, 8.495, 24.454], [7.524, 0.262, 13.271], [8.583, 1.295, 14.566], [3.71, 1.495, 24.46], [3.675, 3.241, 22.502], [8.571, 6.386, 17.143], [6.195, 6.746, 22.7], [1.273, 4.992, 24.511], [10.331, 8.495, 22.983], [5.086, 4.992, 22.987], [5.75, 2.286, 17.724], [4.678, 4.935, 20.776], [9.342, 5.67, 15.531], [8.916, 10.245, 22.497], [10.35, 9.47, 18.574], [7.862, 0.507, 19.148], [6.52, 8.494, 24.514], [7.294, 2.906, 19.569], [9.266, 2.986, 16.113], [1.268, 1.498, 24.512], [1.812, 3.575, 18.58], [1.02, 7.586, 19.384], [9.957, 1.484, 20.86], [3.714, 4.994, 24.456], [8.96, 1.49, 24.456], [4.704, 3.698, 15.706], [7.886, 4.991, 20.732], [1.528, 7.165, 12.15], [1.65, 6.888, 14.581], [2.252, 1.825, 20.579], [0.617, 2.95, 17.233], [4.489, 10.012, 16.943], [7.301, 4.765, 17.531], [10.145, 9.988, 16.678], [3.121, 0.211, 20.406], [9.576, 3.444, 11.2], [1.996, 9.205, 20.301], [1.07, 3.927, 15.699], [1.373, 9.223, 13.87], [7.917, 8.583, 11.654], [10.018, 10.343, 14.737], [2.271, 7.316, 16.477], [3.53, 0.188, 18.544], [3.686, 6.249, 15.975], [9.929, 4.121, 14.539], [8.692, 8.489, 16.529], [10.017, 2.4, 13.712], [4.759, 5.495, 18.272], [9.644, 3.075, 18.495], [3.081, 5.046, 13.095]]}, "structure_after_r2SCAN": {"cell_angstrom": [10.5, 10.5, 30.0], "elements": "Si O O Si Si Si Si O O Si Si O Si O O O O O O Si O O Si O O O O Si O Si O Si O O O O O O Si O O O Si O Si O Si Si O Si O Si Si O O Si O O O O O O O Si O Si O O O O O O O O O Hf Hf Hf O O O Hf O Hf O Hf O Hf Hf Hf O O O Hf O O Hf Hf O O Hf Hf O O O Hf O O Hf O O Hf O O O O O Hf Hf O O Hf O O Hf O O Hf Hf O O O O O O O O O O O Hf O O O O O O O O Ta Ta O Ta Ta Ca O O Ca O O Ta O O Ta O O O O O", "tags": "0001100000110101011101100110010111110111010011111000110111100100101010101212122222122221221121121121212111221112112121221122122221112112112111221111111111111111111111111", "positions_angstrom": [[0.76, 0.581, 6.18], [4.452, 4.374, 8.346], [8.65, 3.185, 7.069], [7.349, 8.287, 15.734], [8.106, 6.997, 10.988], [4.683, 7.5, 6.879], [5.706, 1.906, 6.272], [0.191, 9.733, 6.886], [2.17, 0.05, 5.527], [8.631, 1.666, 6.48], [4.667, 9.305, 11.155], [5.612, 9.054, 12.425], [9.533, 9.768, 8.029], [0.589, 4.845, 13.132], [4.379, 6.017, 6.266], [8.312, 3.953, 13.371], [1.183, 1.844, 7.105], [1.423, 1.108, 10.984], [7.287, 6.885, 9.594], [4.073, 3.837, 12.312], [5.341, 3.475, 6.007], [5.355, 10.031, 9.84], [7.167, 9.095, 12.886], [3.704, 10.429, 7.782], [3.813, 7.754, 8.235], [6.443, 9.575, 15.924], [9.747, 6.952, 10.795], [9.352, 4.511, 7.672], [2.787, 3.875, 6.369], [6.939, 4.826, 13.141], [4.206, 8.718, 5.889], [1.841, 5.886, 13.237], [10.277, 9.992, 9.43], [5.664, 3.894, 12.63], [7.033, 2.019, 15.417], [0.909, 0.914, 16.966], [7.197, 1.58, 5.729], [3.994, 7.885, 10.761], [3.23, 4.38, 9.384], [7.48, 8.088, 14.135], [8.646, 0.603, 7.722], [3.39, 2.337, 12.414], [1.56, 3.396, 7.316], [2.054, 3.38, 8.861], [3.008, 7.393, 9.561], [0.871, 6.596, 17.408], [0.585, 7.831, 11.023], [3.014, 1.238, 11.247], [1.552, 8.091, 9.748], [7.62, 7.162, 8.028], [9.89, 1.242, 5.486], [4.726, 0.668, 8.812], [5.489, 1.946, 15.963], [6.395, 5.464, 14.489], [8.622, 8.436, 8.025], [0.014, 0.226, 10.853], [3.463, 10.25, 11.77], [3.841, 1.539, 9.881], [3.808, 8.614, 16.123], [9.582, 4.357, 9.269], [0.354, 4.46, 7.037], [0.337, 9.308, 11.751], [4.675, 0.869, 5.552], [4.265, 4.461, 6.721], [9.347, 1.179, 11.243], [3.661, 10.243, 6.157], [2.595, 5.847, 9.552], [8.454, 5.859, 7.444], [7.462, 5.856, 11.954], [5.608, 1.663, 7.889], [3.946, 4.109, 10.757], [6.298, 7.531, 7.141], [9.455, 6.41, 18.975], [6.577, 1.207, 24.508], [10.199, 7.979, 20.866], [5.139, 1.206, 22.982], [7.878, 2.026, 17.524], [10.394, 4.702, 22.978], [6.251, 9.955, 22.695], [9.022, 4.7, 24.446], [3.725, 6.462, 22.503], [10.389, 1.206, 22.979], [0.195, 4.221, 20.78], [5.136, 8.208, 22.988], [3.723, 9.959, 22.5], [7.724, 9.955, 24.08], [8.983, 2.946, 22.495], [4.259, 6.587, 19.857], [7.727, 6.454, 24.08], [7.728, 2.951, 24.078], [5.836, 9.012, 18.282], [3.031, 7.431, 18.39], [3.766, 8.211, 24.46], [2.106, 3.676, 20.479], [7.767, 8.68, 20.637], [8.977, 6.456, 22.496], [6.276, 9.813, 19.959], [9.433, 9.886, 20.239], [1.325, 8.206, 24.507], [5.056, 0.738, 20.786], [2.474, 6.456, 24.085], [9.051, 2.986, 20.401], [6.26, 2.954, 22.687], [1.348, 8.842, 16.064], [4.437, 0.789, 15.571], [6.324, 4.471, 19.455], [1.011, 2.954, 22.687], [6.583, 4.702, 24.508], [5.514, 5.242, 16.282], [8.749, 0.434, 16.64], [6.498, 6.508, 19.737], [2.476, 2.954, 24.081], [6.854, 6.951, 16.55], [2.296, 5.757, 20.166], [1.003, 6.456, 22.694], [4.86, 8.398, 20.772], [1.001, 9.957, 22.694], [8.306, 6.722, 20.564], [2.472, 9.957, 24.084], [9.018, 8.206, 24.451], [7.602, 0.08, 13.278], [8.731, 1.059, 14.53], [3.767, 1.206, 24.456], [3.732, 2.952, 22.499], [8.697, 6.163, 17.117], [6.252, 6.457, 22.697], [1.33, 4.703, 24.507], [10.388, 8.207, 22.98], [5.143, 4.703, 22.984], [5.88, 1.407, 17.503], [4.784, 4.678, 20.791], [9.42, 5.449, 15.498], [8.974, 9.957, 22.493], [10.408, 9.211, 18.543], [7.985, 0.291, 19.223], [6.578, 8.205, 24.51], [7.272, 2.672, 19.441], [9.374, 2.796, 16.084], [1.325, 1.209, 24.509], [1.837, 3.344, 18.569], [1.083, 7.305, 19.352], [10.04, 1.212, 20.872], [3.771, 4.705, 24.452], [9.017, 1.201, 24.453], [4.881, 3.41, 15.948], [7.972, 4.705, 20.718], [1.54, 7.07, 12.126], [1.81, 6.832, 14.551], [2.338, 1.534, 20.564], [0.675, 2.723, 17.189], [4.781, 9.925, 16.962], [7.356, 4.536, 17.496], [10.312, 9.744, 16.653], [3.214, -0.078, 20.387], [9.57, 3.349, 11.148], [2.042, 8.956, 20.274], [1.158, 3.705, 15.664], [1.482, 9.106, 13.792], [7.946, 8.477, 11.616], [10.103, 10.082, 14.702], [2.457, 7.182, 16.472], [3.671, -0.077, 18.543], [3.699, 5.913, 16.002], [10.041, 3.939, 14.493], [8.877, 8.23, 16.435], [10.12, 2.215, 13.683], [4.858, 5.326, 18.299], [9.69, 2.778, 18.479], [3.201, 5.01, 13.062]]}, "run_times": ["melt and quench of 2 cells with the learned potential PET-MAD, 64 runs (169 atoms): 2,121 to 4,996 s each on 4 vCPUs (AMD EPYC, Intel Xeon).", "r²SCAN relaxation, 128 runs (169 atoms): 104 to 1,045 s each on 16 vCPUs (AMD EPYC, Intel Xeon).", "HSE06 single point, 4 runs (169 atoms): 406 to 755 s each on 16 vCPUs (AMD EPYC)."]}